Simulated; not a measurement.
{"formula": "KCl", "space_group": "Fm-3m", "property": "sound speeds, the Debye temperature, and rough estimates of the thermal conductivity", "method": {"name": "Christoffel's equation for sound, starting from the crystal as relaxed in revPBE+D3", "program": "dft", "run_in": "revPBE+D3", "by_quantity": ["Debye temperature, longitudinal speed of sound, transverse speed of sound: revPBE+D3, from the elastic constants"], "in_general": "The elastic constants, from strained cells in the ground state's own method, give the speeds and the Debye temperature. Cahill's model gives the conductivity of a glass, and Slack's formula a rough one for the crystal, with no scattering calculated and the anharmonicity guessed from Poisson's ratio. In our test on 51 measured crystals, with r²SCAN's elastic constants, Slack's was typically off by a factor of 2.6, either way. The ground state's own program gives the stresses. Our own scripts fit the elastic constants to them, and apply the published formulas."}, "values": {"longitudinal_sound_speed_of_a_polycrystal_in_km/s": 3.85, "shear_sound_speed_of_a_polycrystal_in_km/s": 2.17, "Debye_mean_of_the_sound_speeds_in_km/s": 2.31, "highest_sound_speed_in_any_direction_in_km/s": 4.64, "lowest_sound_speed_in_any_direction_in_km/s": 1.66, "acoustic_impedance_of_a_polycrystal_in_MRayl": 7.5, "Debye_temperature_from_the_elastic_constants_in_K": 218, "least_lattice_thermal_conductivity_at_300_K_by_Cahill's_model_in_W/(m_K)": 0.44, "lattice_thermal_conductivity_at_300_K_by_Slack's_formula_in_W/(m_K)": 3.2}, "structure": {"cell": {"a": 6.323}, "sites": [["K", "4a", 0, 0, 0], ["Cl", "4b", 0.5, 0.5, 0.5]], "relaxed_in": "revPBE+D3", "starting_structure": "a measured one from the Crystallography Open Database"}, "notes_on_the_results": {"notes": ["Sound, from the elastic constants by the DFT code's revPBE+D3: in a polycrystal 3.85 km/s lengthwise and 2.17 in shear, from a bulk modulus of 16.7 GPa, a shear modulus of 9.2 GPa and a density of 1.96 g/cm³. Its acoustic impedance is 7.5 MRayl.", "The three waves' speeds in km/s are 4.64, 1.66 and 1.66 along a. Over all directions they range from 1.66 to 4.64.", "Debye temperature: 218 K, from a mean speed of 2.31 km/s, which is over the single crystal's directions and weights the slowest waves most.", "Cahill's model gives 0.44 W/(m K) at 300 K for the conductivity that its lattice would have as a glass, which is roughly the least that it could have.", "Slack's formula gives 3.2 W/(m K) at 300 K, for 2 atoms in the primitive cell and a Grüneisen parameter of 1.58, which is only guessed from Poisson's ratio, 0.27. No scattering of phonons was calculated."]}, "run_times": {"this_calculation": ["revPBE+D3 relaxation in a fixed cell for the elastic constants, 2 runs (2 atoms, 7×7×7 k-mesh, 1 step): 3 s each on 4 vCPUs (Intel Xeon)."]}}